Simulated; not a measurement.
{"fragment": "Al", "formula": "Al", "face": "Ni(111)", "about": "Part of a network of reactions for the thermal atomic layer deposition of Ni on itself. The slab was cut from the crystal at rev-vdW-DF2's lattice (a = 3.497 Å), and is 6.1 Å thick, with its lowest 50% of atoms held. It's a magnet in rev-vdW-DF2, with up to 0.7 μB on an atom, and the learned potentials that proposed its structures take no spin. In rev-vdW-DF2's tests of this slab with Cl, CO and an adatom, a finer k-mesh than the energies' moved an energy of adsorption by up to 0.01 eV (0.8%), a wider cell (where the site was the same) by 0.007 eV (0.4%), and more held layers by 0.01 eV (0.6%), where the percentages are of those energies' mean size. r²SCAN+rVV10 makes the clean slab a stronger magnet than rev-vdW-DF2 does (0.81 μB an atom against 0.65), and can stand apart on it: counted from CH₄ and H₂, it puts a C atom 0.48 eV higher, against at most 0.13 on the pure metals without spin.", "method": "Plane-wave PAW DFT. rev-vdW-DF2 made the structures and vibrations, from starts that learned potentials proposed, and r²SCAN+rVV10, optB88-vdW and RPBE are single points on those structures. optB88-vdW is close kin to rev-vdW-DF2, so their agreement shows little, and RPBE has no dispersion, so it binds large fragments too weakly. A star marks what is adsorbed. Each fragment is alone in its cell on a clean face, where a film that grows is crowded and rough. Energies are electronic, with no zero-point energy unless they say so. The slab is Ni64, with its lowest 32 atoms held, in a cell of 0.85 nm² by 20 Å, with a dipole correction. Its k-mesh is 2×2 shifted for structures and 3×3 shifted for energies, which are extrapolated from a Gaussian smearing of 0.2 eV. Each energy had a search for lower electronic states. rev-vdW-DF2's also tested for a magnet, and the other methods have spin only where it found one. Free molecules and solids were relaxed in rev-vdW-DF2 too, in cells and meshes of their own, and each method has one cutoff for them and the slab. Atoms count as bonded within 1.22 times the sum of their covalent radii plus 0.1 Å, and hollows of different stacking aren't told apart. Wavenumbers are with the slab held still, so by the reduced mass the stretch of a bond to one of its atoms is too low, by up to about half where that atom is much the lighter.", "search": "The learned potential PET-MAD relaxed 32 starts, which were made by docking it at random sites. Another learned potential relaxed 48 more starts. DFT relaxed 3 of the proposed structures.", "known_errors": ["Against 9 binding energies of H, O and small molecules on Ru, Rh and Ir, derived from measurements, the mean absolute error was 0.33 eV (29% of the mean size) in rev-vdW-DF2, 0.49 (43%) in r²SCAN+rVV10, 0.33 (29%) in optB88-vdW and 0.29 (25%) in RPBE. In rev-vdW-DF2, all of them were too strong. RPBE's error is mostly that of NH₃ and two alkanes, which it binds too weakly or not at all. In rev-vdW-DF2, 7 differences between them of over 0.2 eV (0.61 on average) were 25% off, and 100% had the right sign. So rev-vdW-DF2 missed our pass mark (0.2 eV and 25%, with differences under 50% off and 85% right in sign). Trends between faces are barely tested. No measured case had a halogen, a precursor or a large ligand, or was on Mo or a compound.", "A random 75 early fragments were searched again, about three times as hard and from another seed. In rev-vdW-DF2 that found a state over 0.1 eV lower (3% of a mean formation energy) in 6 of them, by at most 0.8 eV. The larger ones among them had had about 50 to 65 starts on PET-MAD, where later ones have 112."], "formation_energy_eV": {"reaction": "Al(solid) → Al*", "rev-vdW-DF2": -0.64, "r²SCAN+rVV10": -0.38, "optB88-vdW": -0.73, "RPBE": -0.31, "range": "0.42 eV, 82% of their mean size (0.35 eV without RPBE)", "signs": "agree"}, "in_rev-vdW-DF2": {"bonded": "Al to 3 Ni", "bonds_to_the_slab_Å": {"Al1–Ni(s)": [2.34, 2.34, 2.34]}, "bader_charge_e": 0.99, "work_function_eV": {"clean": 5.33, "with_it": 4.85}, "d_band_centre_of_the_bonded_atoms_when_clean_eV": -1.46, "moment_of_the_cell_μB": {"clean": 41.45, "with_it": 40.41}, "largest_move_of_a_slab_atom_Å": 0.05, "wavenumbers_cm-1": "131 132 277", "poses_and_their_eV_above_it_on_the_structures_mesh": [["Al to 3 Ni", 0.0], ["Al to 3 Ni", 0.02]], "structure_Å": "Al1 0.00 0.00 1.83; Ni(s) -1.27 -0.73 0.01; Ni(s) 1.27 -0.73 0.01; Ni(s) 0.00 1.47 0.01"}, "run_times": ["a search for a fragment's poses with the learned potential PET-MAD (65 atoms): 34 s on 16 vCPUs (AMD EPYC).", "relaxations with a learned potential, and not DFT (65 atoms): 3 s on one shared H100.", "rev-vdW-DF2 relaxation of a slab, 4 runs (64 to 65 atoms): 72 to 131 s each on 16 vCPUs (AMD EPYC, Intel Xeon).", "rev-vdW-DF2 single point on a slab, with a search for lower electronic states, 3 runs (64 to 65 atoms): 79 to 170 s each on 16 vCPUs (AMD EPYC).", "r²SCAN+rVV10 single point on a slab, with a search for lower electronic states, 2 runs (64 to 65 atoms): 303 to 364 s each on 16 vCPUs (AMD EPYC, Intel Xeon).", "optB88-vdW single point on a slab, with a search for lower electronic states, 2 runs (64 to 65 atoms): 140 to 255 s each on 16 vCPUs (AMD EPYC, Intel Xeon).", "RPBE single point on a slab, with a search for lower electronic states, 2 runs (64 to 65 atoms): 141 to 158 s each on 16 vCPUs (AMD EPYC, Intel Xeon).", "rev-vdW-DF2 force constants of an adsorbate by finite differences in the DFT code (65 atoms): 352 s on 16 vCPUs (Intel Xeon)."]}